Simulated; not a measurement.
{"formula": "Nb4C3P", "space_group": "P6_3/mmc", "property": "Bader charges", "method": {"name": "r²SCAN, with Bader's analysis of the density", "program": "our DFT code", "known_error": "In our tests on over 100 crystals, our DFT code's and VASP's mean charges of an element differed by 0.01 e in the median, and by about 0.3 e at most, in perchlorates, where our DFT code's match a calculation with all the electrons."}, "notes": ["Sites are numbered by element in the order of the structure's list, and are given only where an element's atoms differ by 0.05 e or more.", "A Bader charge is not an oxidation state: in a salt it's usually smaller, and in an alloy it also counts how the atoms share the space.", "Our own script averages the atoms' charges, and gives any maximum of the density on a bond between two like atoms of a non-metal or metalloid to those atoms.", "Electrons between the atoms, as in an electride, count as an atom's unless the density has a maximum there."], "values": {"mean_charges_e": {"Nb": 1.69, "C": -1.84, "P": -1.25}, "charges_of_unlike_sites_e": {"Nb1": 1.55, "Nb2": 1.84}, "mean_basin_volumes_Å3": {"Nb": 11.5, "C": 11.8, "P": 18.0}}, "structure": {"cell": {"a": 3.221, "c": 22.073}, "sites": [["Nb", "4e", 0, 0, 0.1702], ["Nb", "4f", "1/3", "2/3", 0.0604], ["C", "2a", 0, 0, 0], ["C", "4f", "1/3", "2/3", 0.616], ["P", "2c", "1/3", "2/3", 0.25]], "relaxed_in": "r²SCAN", "starting_structure": "a calculated one from the Open Quantum Materials Database"}, "ground_state": {"method": "r²SCAN", "program": "our DFT code", "energy_above_hull_meV_per_atom": 20, "magnetic_order": "none"}, "run_times": {"this_property": ["Our DFT code, r²SCAN single point with Bader charges (16 atoms, 675 k-points): 46 s on 4 vCPUs (Intel Xeon)."]}}